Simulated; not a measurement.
{"molecule": "SrBr", "what": "The cross section and rate for the ionisation of strontium monobromide by electrons, with its polarisability, in the gas", "formula": "BrSr", "about": "Each species is calculated as one molecule in vacuum, in its lowest form found. Molecules are chosen to fill series, and some have never been made.", "series": ["The ions of MBr, in the gas", "The ions of SrX, in the gas"], "method": {"structure": "The lowest form found of the neutral, a doublet, from starts that the learned potential OrbMol-v2 proposed. It was relaxed in ωB97X-D3(BJ), in PySCF.", "cross_section": "The binary-encounter-Bethe (BEB) model of Kim and Rudd (Phys. Rev. A 50, 3954), a formula with no fitted constant, on the binding and kinetic energies of Hartree–Fock orbitals from PySCF 2.15.1. Those are in def2-TZVP. The level with the largest share (93%) of the orbital that ωB97X-D3(BJ)'s ion lacks is moved to ωB97M-V's vertical ionisation energy, as is any that lies above that, and the others keep Hartree–Fock's energies, which are often too deep. The rates depend strongly on those levels, so they're rougher than the peak. It's the total over all the ions that a collision gives, but leaves out excitation followed by autoionisation. Orbitals of like energies are listed together. Atoms beyond Ne have that basis uncontracted, and SBKJC core potentials, after Huo and Kim (Chem. Phys. Lett. 319, 576). Ionisation from those cores is left out.", "on_G₀W₀'s_levels": "The same sum, on ωB97X-D3(BJ)'s orbitals in that basis, with their binding energies from PySCF's G₀W₀ (density-fitted, by analytic continuation), and with no level moved. Each estimates a band of the photoelectron spectrum, without spin–orbit coupling, though beyond about 20 eV a real band often breaks up into satellites. Levels that DFT puts deeper than 40 eV only keep DFT's energies, and are marked so. A level's make-up is Löwdin's, in the free atoms' orbitals. Each spin has levels of its own, which only roughly stand for the ion's multiplets.", "dipole_and_polarisability": "ωB97M-V without its VV10 term, in PySCF, with all electrons in x2c-TZVPPall and diffuse functions. The polarisability is the electronic part alone, from the dipole in small static fields."}, "checks_against_measurements": ["On 13 measured peak cross sections of main-group molecules (etchants, CO2 and halides of Si, Ga, Ge and Sn), BEB on Hartree–Fock's levels is off by a mean of 1.54 Å² (20.6%), and it misses the limits that were set beforehand (20% in values, 50% in their differences, and 85% of those with the right sign). Its mean signed error is -9.8%, and its largest is 3.71 Å². Its differences between related molecules are 38% off, and 10 of the 11 that are clearly not zero have the right sign. On those 13, BEB on G₀W₀'s levels is off by 22.7%, and misses the limits too. On 7 more (alcohols, oxides of nitrogen and C2H2), which are too few to judge, the two are off by 12.5% and 20.6%, or 16.1% and 19.5% with a rough value for SiMe4.", "The rates, and the cross sections away from the peak, aren't checked.", "On 240 measured photoelectron bands up to 20 eV, of 50 small closed-shell molecules with no metal (matched in order), G₀W₀ is off by a mean of 0.24 eV (1.6%) and at most 1.0 eV, which passes the limit of 3% that was set beforehand. On 58 measured first bands of closed shells, many with heavy atoms, G₀W₀ is off by a mean of 0.15 eV (1.3%) and at most 0.5 eV, which passes the limit of 3% that was set beforehand. Radicals' aren't checked.", "On 16 measured polarisabilities (of hydrides, halides, three metallocenes and OsO4), ωB97M-V is off by a mean of 0.31 Å³ (3.6%), which passes the limit of 6% that was set beforehand, as do its trends. It had no case like this one, so this counts as unchecked."], "vertical_ionisation_energy_eV": {"ωB97M-V": 5.53, "PBE0-D3(BJ)": 5.64, "r²SCAN-D4": 5.54, "B2GP-PLYP-D3(BJ)": 5.65, "CCSD(T)": 5.64}, "Hartree–Fock_orbitals_[binding_eV,kinetic_eV,electrons]": [[5.6, 2.8, 1, "moved to the ionisation energy"], [10.1, 16.4, 4], [10.8, 17.2, 2], [25.9, 13.1, 2]], "BEB_cross_section_Å²": {"8 eV": 1.82, "10 eV": 2.83, "12 eV": 4.37, "15 eV": 6.36, "20 eV": 8.39, "30 eV": 9.97, "50 eV": 10.2, "70 eV": 9.42, "100 eV": 8.24, "200 eV": 5.67, "500 eV": 3.0, "1000 eV": 1.74}, "its_peak": {"eV": 40, "Å²": 10.3}, "BEB_rate_coefficient_for_Maxwellian_electrons_m³_per_s": {"kT = 2 eV": {"value": 3.9e-15, "with_the_methods'_highest_and_lowest_ionisation_energies": [3.6e-15, 3.9e-15]}, "kT = 3 eV": {"value": 1.4e-14, "with_the_methods'_highest_and_lowest_ionisation_energies": [1.3e-14, 1.4e-14]}, "kT = 5 eV": {"value": 4.5e-14, "with_the_methods'_highest_and_lowest_ionisation_energies": [4.3e-14, 4.5e-14]}, "kT = 10 eV": {"value": 1.3e-13, "with_the_methods'_highest_and_lowest_ionisation_energies": [1.3e-13, 1.3e-13]}}, "on_G₀W₀'s_levels": {"G₀W₀_levels_[binding_eV,kinetic_eV,electrons,make-up]": [[5.8, 3.1, 1, "83% Sr 5s"], [9.7, 16.5, 4, "98% Br 4p"], [10.3, 17.2, 2, "94% Br 4p"], [22.2, 13.4, 2, "97% Br 4s"]], "BEB_cross_section_Å²": {"8 eV": 1.39, "10 eV": 2.47, "12 eV": 4.21, "15 eV": 6.31, "20 eV": 8.44, "30 eV": 10.2, "50 eV": 10.5, "70 eV": 9.76, "100 eV": 8.55, "200 eV": 5.89, "500 eV": 3.11, "1000 eV": 1.81}, "its_peak": {"eV": 41, "Å²": 10.6}, "BEB_rate_coefficient_for_Maxwellian_electrons_m³_per_s": {"kT = 2 eV": 3.2e-15, "kT = 3 eV": 1.3e-14, "kT = 5 eV": 4.3e-14, "kT = 10 eV": 1.3e-13}, "agreement": "Its first level, at 5.84 eV, is 6% above ωB97M-V's vertical ionisation energy. Its peak is 3% above that on Hartree–Fock's levels, and its rate at kT = 3 eV is 10% below theirs."}, "in_ωB97M-V": {"dipole_moment_D": 4.73, "mean_polarisability_Å³": 25.1}, "atoms_in_ωB97X-D3(BJ)_Å": "Sr 0.000 0.000 0.000; Br -2.232 0.702 1.339", "run_times": ["ωB97X-D3(BJ) relaxations of a neutral species, with its vibrations, and its single points in four functionals and with spin–orbit coupling, and its ions at that structure, its Hartree–Fock orbitals and its dipole in small fields, in PySCF (2 atoms): 149 s on 4 vCPUs (AMD EPYC).", "ωB97X-D3(BJ) single points of a neutral and its cation, with the neutral's Hartree–Fock orbitals and G0W0 levels, in PySCF (2 atoms): 20 s on 4 vCPUs (AMD EPYC)."]}